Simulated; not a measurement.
{"material": "Al0.67Sc0.33N with Zn on 6.25% of the cation sites and compensating vacancies on 2.08% of the N sites, stress-free", "series": ["Wurtzites with 3 Zn on cation sites and 1 anion vacancy, in a cell of 48 formula units, stress-free: the host changes", "Al0.67Sc0.33N with 3 X on cation sites and 1 anion vacancy, in a cell of 48 formula units, stress-free: the element X changes", "Al0.67Sc0.33N with 3n Zn on cation sites and n anion vacancies, in a cell of 48 formula units, stress-free: the number n changes"], "method": "Plane-wave PAW DFT in our DFT code, with static nuclei, in a neutral periodic cell of 48 formula units, Al29Sc16Zn3N47. Structures were searched with the learned potential PET-MAD, which also proposed the steps, and relaxed on r²SCAN+rVV10's forces at the k-point (¼, ¼, ¼). Values in r²SCAN, PBEsol and LDA are each relaxed again in that functional, on its own lattice, and HSE06's are single points on the r²SCAN+rVV10 structures. Energies, gaps and charges are taken on four k-points that include Γ, after a search for lower electronic states, which also tries spin in the main method, and in the others if the gap is narrow. A gap is between the last filled and the first empty level there, a defect's included. The smooth cutoff is centred at 570 eV, or 510 eV in HSE06. The cell's size and c/a are free, and it keeps its hexagonal shape. The cations are in one fixed quasi-random arrangement. Coordinations are Hoppe's effective ones, with their weighted bond lengths. The dopants' and vacancies' sites aren't searched again in the reversed state, so it can differ in energy. Uniform reversal is a climbing elastic band on which the columns of atoms along c are held in step. The atoms are otherwise free. A barrier is its top over the starting state. That top wasn't tested for a second unstable direction, so a lower way may lie beside it. The polarisation is half the charge that a reversal moves along c, by Berry phases. Those phases, and the images' and the reversed state's energies, are at (¼, ¼, ¼). The steepest slope is the field along c at which the band's own path would run downhill throughout. Nothing is relaxed in a field, so it only estimates the intrinsic coercive field. Real films switch by nuclei and moving walls, at lower fields. The free path holds no atoms, and its barrier depends on the cell's size. It was searched with PET-MAD, on which its way between the saddles rests. The other methods have only the saddle that is highest in the main one.", "known_errors": ["The checks against measurements give mean differences, for r²SCAN+rVV10 unless another method is named. Our marks were set beforehand. A value's is in brackets, and changes between compositions or stresses have to be within 50% of their size, with 80% going the right way.", "The polarisation, against the remanent one of AlScN, AlBN, AlYN, AlGdN, GaScN and ZnMgO films: 7% off on 15 values (mark 10%); the changes are 37% off; 6 of 6 go the right way. This met our marks.", "The steepest slope of a uniform reversal's energy against its polarisation, in stress-free cells, against alloy films' coercive fields: 4.0 times as large on 9 values (mark 50%). This missed our marks. In clamped AlScN it's 6 times. Films switch by nuclei and moving walls.", "That slope's relative changes, against those of coercive fields: the changes are 39% off; 12 of 14 go the right way. This met our marks.", "Barriers have no measured values. Other dopants weren't checked, nor the effects of vacancies.", "VASP's r²SCAN+rVV10 differs by 1% on 6 barriers (of 228 meV per formula unit on average).", "In undoped crystals, on 24 barriers (of 409 meV per formula unit on average), the differences from the RPA are 3% for r²SCAN+rVV10, 4% for r²SCAN, 8% for PBEsol, 4% for LDA and 2% for HSE06.", "The free path is searched twice, the second time harder, and the lower sound one is kept. ", "Our DFT code warns that the Berry phases' mesh is coarse, but 2×2×4 k-points changed 7 polarisations by 0.2% at most.", "Another quasi-random arrangement of the dopants changed 12 uniform barriers by 4% on average, and 19 meV per formula unit at most."], "starting_state": {"r²SCAN+rVV10": {"a_A": 3.275, "c_A": 5.006, "c_over_a": 1.528, "mean_u": 0.397, "least_and_most_buckling_of_a_column_A": [0.14, 0.67], "volume_per_cation_site_A3": 23.26, "by_element": {"Al": {"coordination": 3.9, "bond_A": 1.903, "bader_charge_e": 2.49}, "Sc": {"coordination": 3.9, "bond_A": 2.074, "bader_charge_e": 1.88}, "Zn": {"coordination": 3.4, "bond_A": 1.998, "bader_charge_e": 1.0}, "N": {"coordination": 3.8, "bond_A": 1.948, "bader_charge_e": -2.24}}}, "gap_eV": {"r²SCAN+rVV10": 1.83, "HSE06": 2.49}}, "uniform_reversal": {"by the layered hexagonal structure": {"motion": "Each buckled layer flattens, and buckles the other way.", "barrier_meV_per_formula_unit": {"r²SCAN+rVV10": 90.6, "r²SCAN": 99.4, "PBEsol": 63.1, "LDA": 56.9, "HSE06": 90.7}, "polarisation_uC_per_cm2": {"r²SCAN+rVV10": 106.2, "r²SCAN": 107.0, "PBEsol": 104.4, "LDA": 104.5}, "steepest_slope_as_a_field_there_and_back_MV_per_cm": {"r²SCAN+rVV10": [12.7, 11.2], "r²SCAN": [14.0, 12.5], "PBEsol": [9.2, 7.8], "LDA": [8.6, 6.9]}, "reversed_state's_energy_meV_per_formula_unit": {"r²SCAN+rVV10": 24.2, "r²SCAN": 23.9, "PBEsol": 21.8, "LDA": 22.2}, "r²SCAN+rVV10": {"anions'_mean_travel_against_the_cations_A": 1.04, "effective_charge_of_an_anion_over_that_travel_e": -3.03, "images": {"charge_switched_uC_per_cm2": [0.0, 7.2, 16.7, 30.5, 49.7, 75.3, 112.8, 146.4, 166.7, 183.1, 195.7, 205.2, 212.5], "energy_meV_per_formula_unit": [0.0, 5.8, 22.2, 46.5, 68.8, 77.4, 79.2, 89.8, 82.3, 63.8, 43.8, 29.6, 24.2], "largest_force_left_eV_per_A": 0.05}}, "top": {"r²SCAN+rVV10": {"a_A": 3.41, "c_A": 4.433, "c_over_a": 1.3, "mean_u": 0.536, "least_and_most_buckling_of_a_column_A": [-0.2, 0.03], "volume_per_cation_site_A3": 22.32, "by_element": {"Al": {"coordination": 4.1, "bond_A": 1.942}, "Sc": {"coordination": 4.5, "bond_A": 2.099, "bader_charge_e": 1.87}, "Zn": {"coordination": 3.6, "bond_A": 2.023, "bader_charge_e": 1.03}, "N": {"coordination": 4.1, "bond_A": 1.989, "bader_charge_e": -2.25}}}, "gap_eV": {"r²SCAN+rVV10": 0.73, "HSE06": 1.27}}}}, "lowest_free_path_found": {"search": "PET-MAD relaxed 10 paths, towards 1 reversed state. The one that was kept, by its r²SCAN+rVV10 top, began as the route by the layered hexagonal structure, taken by single columns. It has 19 high summits in PET-MAD, of which r²SCAN+rVV10 refined 1.", "barrier_meV_per_formula_unit": {"r²SCAN+rVV10": 62.7, "r²SCAN": 59.9, "PBEsol": 59.4, "LDA": 60.1, "HSE06": 58.6}, "r²SCAN+rVV10": {"barrier_eV_per_cell": 3.01, "barrier_over_the_lowest_uniform_one": 0.69, "columns_at_the_top": {"under a fifth of the way": 13, "on their way": 1, "over four fifths of the way": 10}}, "top": {"r²SCAN+rVV10": {"a_A": 3.294, "c_A": 5.014, "c_over_a": 1.522, "mean_u": 0.4879, "least_and_most_buckling_of_a_column_A": [-0.61, 0.69], "volume_per_cation_site_A3": 23.55, "by_element": {"Al": {"coordination": 3.9, "bond_A": 1.897, "bader_charge_e": 2.49}, "Sc": {"coordination": 3.9, "bond_A": 2.08, "bader_charge_e": 1.88}, "Zn": {"coordination": 3.4, "bond_A": 1.982, "bader_charge_e": 1.03}, "N": {"coordination": 3.7, "bond_A": 1.943, "bader_charge_e": -2.24}}}, "gap_eV": {"r²SCAN+rVV10": 1.84, "HSE06": 2.51}}}, "changes": {"from": "AlN with Sc on 33.3% of the cation sites, stress-free", "the barrier to uniform reversal by the layered hexagonal structure, in meV per formula unit": {"r²SCAN+rVV10": 8.8, "r²SCAN": 8.2, "PBEsol": 10.4, "LDA": 10.9, "HSE06": 10.4, "methods_agree_on_the_sign": "yes"}, "the barrier on the lowest free path found, in meV per formula unit": {"r²SCAN+rVV10": 2.7, "r²SCAN": 1.8, "HSE06": 1.7, "methods_agree_on_the_sign": "too close to tell"}, "the polarisation that reverses by the layered hexagonal structure, in μC/cm²": {"r²SCAN+rVV10": -4.3, "r²SCAN": -4.3, "PBEsol": -4.0, "LDA": -4.1, "methods_agree_on_the_sign": "yes"}}, "r²SCAN+rVV10_structure_at_the_top_by_the_layered_hexagonal_structure": {"cell_A": [[10.23, 0.0, 0.0], [0.0, 11.813, 0.0], [0.0, 0.0, 8.866]], "fractional_positions": {"Al": "0.0037 0.0065 0.9577; 0.1622 0.2519 0.9577; 0.0052 0.1602 0.2166; 0.9957 0.0059 0.4691; 0.1587 0.2486 0.4699; 0.9953 0.1684 0.7133; 0.1540 0.4152 0.7040; 0.1612 0.9246 0.2189; 0.9903 0.5009 0.4599; 0.9945 0.6678 0.7149; 0.1613 0.9204 0.7070; 0.3287 0.1677 0.2146; 0.4986 0.4140 0.2108; 0.5056 0.2502 0.4597; 0.3292 0.4954 0.9563; 0.5039 0.7498 0.9546; 0.5028 0.9177 0.2206; 0.5092 0.7537 0.4722; 0.5077 0.9178 0.7082; 0.8379 0.2145 0.9718; 0.6678 0.1602 0.2238; 0.6725 0.9977 0.4612; 0.8342 0.2444 0.4584; 0.6729 0.1618 0.7088; 0.8412 0.9245 0.2235; 0.6669 0.5010 0.4744; 0.8373 0.7534 0.4590; 0.6792 0.6765 0.7070; 0.8370 0.9208 0.7049", "Sc": "0.1637 0.4104 0.2238; 0.9986 0.4991 0.9618; 0.1682 0.7557 0.9671; 0.1569 0.7516 0.4623; 0.3312 0.9982 0.9685; 0.5033 0.2480 0.9791; 0.3361 0.0022 0.4657; 0.3323 0.1713 0.7179; 0.5117 0.4136 0.7259; 0.3422 0.6670 0.2179; 0.3364 0.4922 0.4749; 0.3370 0.6696 0.7160; 0.6690 0.9943 0.9710; 0.8212 0.4103 0.2406; 0.8386 0.7604 0.9704; 0.6694 0.6700 0.2229", "Zn": "0.0011 0.6719 0.2044; 0.8329 0.4108 0.7100; 0.6394 0.5214 0.9548", "N": "0.0011 0.0044 0.2420; 0.1635 0.2352 0.2431; 0.9926 0.1687 0.4863; 0.1469 0.4116 0.4815; 0.9994 0.0056 0.7273; 0.1494 0.2549 0.7283; 0.0080 0.1656 0.9851; 0.1714 0.4113 0.9819; 0.9873 0.5013 0.2301; 0.1708 0.7636 0.2292; 0.9845 0.6581 0.4965; 0.1541 0.9278 0.4825; 0.9999 0.5003 0.7317; 0.1574 0.7593 0.7274; 0.0029 0.6645 0.9627; 0.1538 0.9275 0.9871; 0.3357 0.0033 0.2309; 0.5015 0.2464 0.2363; 0.3342 0.1819 0.4812; 0.5158 0.4081 0.4873; 0.3349 0.9905 0.7285; 0.5175 0.2385 0.7358; 0.3197 0.1746 0.9866; 0.4908 0.4205 0.9850; 0.3410 0.4897 0.2370; 0.5040 0.7632 0.2464; 0.3450 0.6705 0.4825; 0.5149 0.9161 0.4839; 0.3206 0.4887 0.7297; 0.5172 0.7578 0.7250; 0.3477 0.6590 0.9749; 0.4983 0.9039 0.9883; 0.6681 0.9989 0.2398; 0.8379 0.2352 0.2209; 0.6726 0.1652 0.4757; 0.8297 0.4078 0.4722; 0.6720 0.0008 0.7265; 0.8322 0.2405 0.7551; 0.6744 0.1638 0.9994; 0.6517 0.4941 0.2438; 0.8397 0.7662 0.2390; 0.6730 0.6678 0.4839; 0.8363 0.9209 0.4809; 0.6784 0.5159 0.7270; 0.8365 0.7607 0.7266; 0.6630 0.6800 0.9826; 0.8501 0.9325 0.9900"}}, "run_times": ["one route's r²SCAN+rVV10 relaxations and elastic bands in our DFT code, with starts and steps from PET-MAD (95 atoms): 1,449 s on 8 vCPUs (Intel Xeon).", "a search for paths with PET-MAD, and its r²SCAN+rVV10 saddles in our DFT code, 2 runs (95 atoms): 2,683 to 3,463 s each on 16 vCPUs (AMD EPYC, Intel Xeon).", "r²SCAN+rVV10 single points in our DFT code, with a search for lower electronic states and Bader charges (95 atoms): 1,020 s on 8 vCPUs (Intel Xeon).", "the phases, bands and saddle relaxed again in r²SCAN, in our DFT code, with steps from PET-MAD (95 atoms): 1,181 s on 8 vCPUs (Intel Xeon).", "r²SCAN single points in our DFT code, with a search for lower electronic states (95 atoms): 695 s on 8 vCPUs (Intel Xeon).", "the phases, bands and saddle relaxed again in PBEsol, in our DFT code, with steps from PET-MAD (95 atoms): 641 s on 8 vCPUs (AMD EPYC).", "PBEsol single points in our DFT code, with a search for lower electronic states (95 atoms): 156 s on 8 vCPUs (AMD EPYC).", "the phases, bands and saddle relaxed again in LDA, in our DFT code, with steps from PET-MAD (95 atoms): 445 s on 8 vCPUs (Intel Xeon).", "LDA single points in our DFT code, with a search for lower electronic states (95 atoms): 351 s on 8 vCPUs (Intel Xeon).", "HSE06 single points in our DFT code, with a search for lower electronic states (95 atoms): 3,380 s on 16 vCPUs (Intel Xeon).", "r²SCAN+rVV10 single points in our DFT code, with a search for lower electronic states and Berry phases (95 atoms): 839 s on 8 vCPUs (Intel Xeon).", "r²SCAN single points in our DFT code, with a search for lower electronic states and Berry phases (95 atoms): 270 s on 8 vCPUs (AMD EPYC).", "PBEsol single points in our DFT code, with a search for lower electronic states and Berry phases (95 atoms): 119 s on 8 vCPUs (AMD EPYC).", "LDA single points in our DFT code, with a search for lower electronic states and Berry phases (95 atoms): 154 s on 8 vCPUs (Intel Xeon)."]}